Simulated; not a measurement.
{"material": "amorphous La₂O₃", "defect": "Sn in place of La", "method": "These results are calculated by density functional theory, in the hybrid HSE06 unless a key names another functional. The film is modelled by 6 periodic cells, with no surface, which were chosen from 9 for a low energy and a wide gap. First the learned potential PET-MAD-S 1.6 quenched them from the melt at about 400 K/ps, with springs to keep hot anions from pairing. r²SCAN then aged each by keeping whichever of over 100 local disturbances lowered it, and r²SCAN+rVV10 relaxed it to zero stress. Plain r²SCAN then relaxed its atoms once more. Each site is a random La atom of a cell. The film only relaxes about the defect, and isn't melted or annealed with it, so an impurity that was there during growth may be bonded otherwise. Our plane-wave PAW DFT code relaxed each charge at fixed volume and spin, first in r²SCAN (500 eV) from distorted starts and from the neighbouring charges' structures, and then in HSE06 (450 eV) from the best of those, at Γ. Spin–orbit coupling and zero-point motion are left out. Charged cells have Kumagai and Oba's correction, and vertical levels that of Gake et al., both in our own code, with the film's dielectric constants from perturbation theory in r²SCAN, at Γ in one to three of its cells.", "known_error": "In our tests, mostly on vacancies, H and main-group guests in oxides and nitrides, a site's thermodynamic level in HSE06 moved by 0.05 eV in VASP at the same structures (root mean square), by 0.2 in a cell four times as large, and by 0.2 with 60% more starts, which moved a mean of six sites by 0.1. Most hardly moved, and a few by 1 eV or more. Those starts moved HSE06's vertical levels by 0.4 eV, and formation energies in both HSE06 and r²SCAN by 0.2, apart from two sites in Si₃N₄. Where we compared them, HSE06's gaps of such cells lay from about 1.5 eV under measured ones (SiO₂ and AlN) to about 1 over (Nb₂O₅), so whether a level near an edge is in a real film's gap isn't settled.", "check_against_measurements": "In HSE06, eleven vertical levels in amorphous oxides were 0.9 eV from measured absorption, photoemission and detrapping energies (root mean square), which misses our bar of 0.6, though an absorption also has the attraction that these leave out. The error in a change was 1.2 eV, against 2.1 for predicting none. HSE06's thermodynamic levels in two silicate glasses failed against redox potentials in melts: under 80% of pairs were in order, and changes were worse than predicting none. A melt compensates each charge and these cells don't, and the errors follow the defect's charge, by about 1 eV for each unit.", "definitions": "A level is the Fermi level at which two relaxed charges are equal in energy, whatever barrier lies between them. A vertical level keeps the atoms of its first charge, and has no attraction between electron and hole. Each method's edges are its own highest filled and lowest empty levels of the same cell with nothing added. They can be tail states, and they and the film's own traps can lie on the miscoordinated atoms that a fast quench leaves. U is the level at which a charge gains an electron less that at which it loses one. It is given only at sites where every carrier is on or beside the defect, and the spin on the Sn changes in both steps with no bond between anions made or broken, so its mean needn't be the difference of the mean levels. A carrier counts as spread if under about half of it lies in a sphere of 15 atoms' volume. So small a cell can't hold a shallow, hydrogen-like state. A state with no unpaired electron is spin-restricted. Each method has its own state of each charge, which is the lowest that it found, except that one with a spread carrier has to be 0.7 eV lower to count, and one with a carrier trapped elsewhere 0.5 eV. Charges that weren't tried can be lower, as the film itself can trap further carriers. A bond is any contact within 0.45 Å of the covalent radii's sum that no third atom bridges at over 80°. Formation energies have the Fermi level at the method's own valence edge, and exchange atoms with grey Sn and double hcp La. They leave out what the glass itself gained, where undoing the defect shows a gain. If the Sn held all the change, its formal valence would be the charge plus 3. An atom's spin or share is that in its Voronoi cell.", "charges_tried": ["+1", "0", "−1"], "site": "1 of 6", "place_angstrom": [1.64, 2.22, 10.28], "bonds_of_the_La_that_was_there_in_r2scan": "O at 2.36, O at 2.36, O at 2.38, O at 2.55, O at 2.57, O at 2.65 Å", "the_host_cells_atoms_by_number_of_bonds_in_r2scan": {"La": {"5": 2, "6": 22, "7": 17, "8": 1}, "O": {"3": 2, "4": 44, "5": 15, "6": 2}}, "structure_before_relaxing_made_from_the_r2scan_host": {"lattice_angstrom": [[12.027, 0.23, 0.23], [0.225, 12.414, -0.317], [0.245, -0.328, 12.133]], "positions_angstrom": {"La1": [8.21, 11.82, 6.51], "La2": [6.06, 0.1, 10.28], "La3": [2.31, 11.12, 9.7], "La4": [4.23, 10.18, 3.52], "La5": [5.82, 3.58, 11.82], "La6": [10.24, 11.91, 10.28], "La7": [8.06, 4.83, 2.61], "La8": [2.68, 5.59, 10.48], "La9": [10.46, 7.85, 5.32], "La10": [8.44, 8.94, 8.68], "La11": [3.69, 0.41, 1.14], "La12": [8.68, 6.9, 11.78], "La13": [6.08, 7.59, 5.55], "La14": [1.89, 1.33, 4.78], "La15": [4.69, 2.47, 7.89], "La16": [1.86, 6.72, 3.96], "La17": [10.92, 2.04, 8.06], "La18": [7.89, 3.05, 5.91], "La19": [10.48, 9.98, 0.78], "La20": [12.02, 8.44, 9.94], "La21": [5.65, 0.74, 4.33], "La22": [10.21, 0.74, 4.25], "La23": [6.44, 10.21, 0.36], "La24": [6.69, 5.4, 8.74], "La25": [4.8, 11.11, 6.89], "La26": [12.77, 10.44, 3.64], "La27": [10.15, 3.08, 11.61], "La28": [5.02, 7.0, 1.94], "La29": [11.16, 4.2, 4.68], "La30": [8.05, 9.98, 3.64], "La31": [2.45, 8.18, 7.1], "La32": [12.13, 0.87, 1.32], "La33": [2.09, 3.74, 1.67], "La34": [11.43, 6.48, 1.63], "La35": [10.75, 5.68, 8.29], "La36": [7.64, 1.15, 1.41], "La37": [1.79, 4.49, 6.97], "La38": [4.96, 8.41, 9.93], "La39": [-0.36, 10.62, 6.63], "La40": [4.68, 4.27, 4.52], "La41": [2.13, 8.89, 0.52], "O42": [6.67, 15.31, 3.55], "O43": [10.18, 0.83, 12.66], "O44": [6.18, 3.08, 9.66], "O45": [8.02, 11.68, 11.45], "O46": [12.71, 5.19, 3.24], "O47": [3.74, 9.72, 8.36], "O48": [10.08, 10.51, 5.04], "O49": [8.19, 8.41, 5.53], "O50": [3.61, -0.27, 5.23], "O51": [4.93, 5.98, 10.16], "O52": [11.24, 11.61, 2.31], "O53": [4.13, 9.05, 5.65], "O54": [0.99, 9.72, 8.24], "O55": [7.79, 3.27, 0.75], "O56": [0.81, 8.76, 5.38], "O57": [8.37, 9.17, 1.33], "O58": [9.26, 3.05, 3.93], "O59": [9.66, 4.15, 6.99], "O60": [2.84, 3.67, 8.86], "O61": [6.36, 1.2, 6.61], "O62": [0.34, 0.31, 9.21], "O63": [3.15, 6.08, 5.79], "O64": [12.26, -0.14, 5.5], "O65": [0.18, 1.83, 3.12], "O66": [6.65, 5.93, 0.74], "O67": [6.82, 10.91, 8.23], "O68": [5.76, 1.3, 12.34], "O69": [12.46, 2.97, 6.36], "O70": [11.65, 3.73, 9.54], "O71": [9.92, 6.11, 3.69], "O72": [10.47, 8.05, 7.76], "O73": [12.19, 3.25, 0.33], "O74": [6.25, 5.93, 3.83], "O75": [5.4, -0.7, 2.39], "O76": [9.75, 11.13, 8.1], "O77": [3.37, 2.08, 2.91], "O78": [2.57, 8.07, 10.4], "O79": [2.37, 11.26, 1.96], "O80": [3.37, 2.91, 5.96], "O81": [1.17, 6.3, 8.57], "O82": [11.95, 6.03, 6.03], "O83": [6.0, 8.74, 3.21], "O84": [3.52, 5.35, 2.78], "O85": [7.18, 8.46, 10.69], "O86": [1.92, 6.2, 12.65], "O87": [3.96, 0.41, 8.9], "O88": [8.23, 12.45, 3.33], "O89": [9.57, 5.42, 0.74], "O90": [2.79, 8.46, 2.81], "O91": [9.47, 1.61, 9.86], "O92": [2.41, 12.83, 11.41], "O93": [6.44, 10.93, 5.06], "O94": [6.06, 4.38, 6.74], "O95": [6.32, 7.57, 7.95], "O96": [8.83, 6.16, 9.56], "O97": [11.71, 8.67, 2.54], "O98": [3.4, 3.55, 11.76], "O99": [4.47, 8.76, 0.38], "O100": [9.95, 9.49, 10.46], "O101": [0.57, 10.22, 11.31], "O102": [11.13, 7.52, 11.95], "O103": [4.73, -1.43, 11.38], "O104": [9.4, 1.2, 6.42], "Sn105": [1.64, 2.22, 10.28]}}, "gap_in_hse06_ev": 4.92, "gap_in_r2scan_ev": 3.86, "levels": [{"charges": "+1/0", "above_valence_edge_in_hse06_ev": 3.31, "below_conduction_edge_in_hse06_ev": 1.62, "above_valence_edge_in_r2scan_ev": 2.61}, {"charges": "0/−1", "above_valence_edge_in_hse06_ev": 2.06, "below_conduction_edge_in_hse06_ev": 2.86, "above_valence_edge_in_r2scan_ev": 1.26}, {"charges": "+1/−1", "above_valence_edge_in_hse06_ev": 2.68, "below_conduction_edge_in_hse06_ev": 2.24, "above_valence_edge_in_r2scan_ev": 1.94}], "vertical_levels": [{"from_charge": "0", "to_charge": "+1", "above_valence_edge_in_hse06_ev": 1.16, "below_conduction_edge_in_hse06_ev": 3.76}, {"from_charge": "0", "to_charge": "−1", "above_valence_edge_in_hse06_ev": 3.66, "below_conduction_edge_in_hse06_ev": 1.26}, {"from_charge": "−1", "to_charge": "0", "above_valence_edge_in_hse06_ev": 0.33, "below_conduction_edge_in_hse06_ev": 4.6}], "u_by_charge_in_hse06_ev": {"0": -1.24}, "states_in_hse06": [{"charge": "+1", "unpaired_electrons": 0, "lowest_of_the_charges_tried_at_fermi_levels": "below 2.68 eV", "formation_energy_in_r2scan_ev": 3.2, "correction_included_in_hse06_ev": 0.01, "bonds_of_the_added_Sn": "O at 1.99, O at 2.00, O at 2.00, O at 2.16, O at 2.17 Å", "unpaired_electrons_tried_in_either_method": [0], "starts": {"HSE06": 1, "r²SCAN": 13}, "largest_force_ev_per_angstrom": 0.025, "relaxed_positions_of_atoms_that_moved_over_0.15_angstrom": {"La1": [8.35, 12.04, 6.59], "La2": [6.18, -0.27, 10.48], "La3": [2.54, 11.28, 9.67], "La4": [4.13, 10.08, 3.62], "La5": [6.03, 3.55, 11.73], "La6": [10.7, 12.16, 10.11], "La9": [10.39, 7.6, 5.24], "La13": [6.11, 7.35, 5.52], "La15": [4.66, 2.25, 8.04], "La16": [1.72, 6.7, 4.08], "La17": [10.78, 2.12, 7.96], "La18": [7.88, 3.19, 5.78], "La19": [9.95, 10.39, 0.43], "La20": [12.13, 8.59, 10.0], "La23": [6.24, 10.02, 0.68], "La25": [5.03, 10.93, 6.89], "La26": [12.69, 10.29, 3.56], "La28": [4.81, 6.75, 1.82], "La29": [11.18, 4.07, 4.55], "La32": [12.27, 0.64, 1.32], "La34": [11.38, 6.67, 1.63], "La37": [1.72, 4.36, 7.12], "La39": [-0.32, 10.39, 6.54], "La41": [2.17, 9.05, 0.43], "O43": [10.35, 0.85, 12.66], "O44": [6.16, 3.25, 9.46], "O45": [8.08, 11.43, 11.83], "O46": [12.61, 5.19, 3.1], "O48": [9.85, 10.67, 5.19], "O49": [8.16, 8.18, 5.29], "O50": [3.69, -0.33, 5.34], "O51": [4.78, 6.05, 9.75], "O52": [11.17, 11.42, 2.2], "O53": [4.27, 8.92, 5.69], "O54": [1.07, 9.91, 8.32], "O56": [1.04, 8.72, 5.48], "O58": [9.22, 3.01, 3.78], "O59": [9.58, 4.18, 7.14], "O60": [2.7, 3.3, 9.3], "O61": [6.42, 1.36, 6.6], "O62": [0.55, 0.66, 9.41], "O63": [2.98, 6.0, 5.98], "O64": [12.29, -0.34, 5.4], "O65": [0.12, 1.67, 3.12], "O67": [7.15, 10.9, 8.28], "O70": [11.85, 3.73, 9.46], "O71": [9.81, 5.89, 3.73], "O73": [12.39, 3.67, 0.08], "O74": [6.11, 5.87, 3.63], "O75": [5.17, -0.71, 2.47], "O76": [10.33, 12.08, 7.88], "O79": [2.23, 11.31, 1.82], "O80": [3.36, 2.88, 6.17], "O82": [11.92, 5.86, 6.04], "O83": [5.88, 8.82, 2.95], "O84": [3.34, 5.36, 3.03], "O85": [7.21, 8.6, 10.77], "O86": [1.75, 6.44, 12.56], "O87": [4.28, 0.17, 8.93], "O88": [8.22, 12.39, 3.16], "O90": [2.6, 8.5, 2.79], "O91": [9.57, 1.83, 9.98], "O92": [2.49, 13.33, 11.31], "O93": [6.62, 10.99, 5.13], "O94": [6.21, 4.88, 6.45], "O95": [6.46, 7.67, 7.93], "O96": [8.83, 6.36, 9.55], "O97": [11.58, 8.27, 3.31], "O98": [3.99, 4.39, 12.34], "O99": [4.4, 8.56, 0.27], "O100": [10.13, 9.88, 10.13], "O101": [0.69, 10.54, 11.26], "O102": [10.98, 7.93, 12.03], "O103": [4.56, -1.47, 11.52], "O104": [9.36, 1.45, 6.18], "Sn105": [1.29, 2.3, 10.28]}}, {"charge": "0", "unpaired_electrons": 1, "carriers": "on or beside the defect", "formation_energy_in_r2scan_ev": 5.81, "bonds_of_the_added_Sn": "O at 2.06, O at 2.07, O at 2.10, O at 2.13 Å", "atoms_with_most_spin": [{"atom": "Sn105", "spin": 0.41}, {"atom": "O60", "spin": 0.2, "from_the_added_atom_angstrom": 2.1, "bonds": "Sn at 2.13, La at 2.41, La at 2.52, La at 2.54 Å"}, {"atom": "O92", "spin": 0.14, "from_the_added_atom_angstrom": 2.1, "bonds": "Sn at 2.10, La at 2.38, La at 2.45, La at 2.48 Å"}], "other_minima": [{"uncorrected_energy_over_this_in_hse06_ev": 0.34, "unpaired_electrons": 1}], "unpaired_electrons_tried_in_either_method": [1], "starts": {"HSE06": 2, "r²SCAN": 22}, "largest_force_ev_per_angstrom": 0.035, "relaxed_positions_of_atoms_that_moved_over_0.15_angstrom": {"La2": [6.11, -0.07, 10.34], "La3": [2.1, 11.38, 9.44], "La5": [5.98, 3.49, 11.82], "La6": [10.35, 12.06, 10.15], "La12": [8.51, 6.9, 11.74], "La19": [10.22, 10.27, 0.52], "La23": [6.39, 10.12, 0.52], "La24": [6.57, 5.47, 8.68], "La27": [10.33, 3.21, 11.52], "La34": [11.44, 6.67, 1.7], "La35": [10.61, 5.74, 8.23], "La36": [7.83, 1.19, 1.35], "O43": [10.31, 0.95, 12.61], "O45": [8.26, 11.51, 11.59], "O47": [3.66, 9.86, 8.39], "O48": [9.97, 10.68, 5.07], "O49": [8.21, 8.36, 5.34], "O51": [4.81, 6.11, 10.01], "O55": [7.91, 3.35, 0.68], "O56": [0.96, 8.87, 5.49], "O59": [9.67, 4.21, 6.83], "O60": [2.73, 3.56, 9.05], "O62": [0.02, -0.07, 8.63], "O63": [3.09, 6.06, 5.93], "O68": [5.92, 1.23, 12.37], "O70": [11.37, 3.93, 9.46], "O71": [9.84, 5.98, 3.62], "O73": [12.43, 3.32, 0.16], "O76": [9.69, 10.96, 8.21], "O86": [2.02, 6.01, 12.69], "O87": [4.19, 0.38, 8.9], "O88": [8.25, 12.44, 3.16], "O89": [9.73, 5.65, 0.53], "O92": [2.54, 12.91, 11.34], "O96": [8.66, 6.19, 9.5], "O97": [11.73, 8.28, 3.35], "O98": [3.49, 3.35, 11.74], "O100": [9.94, 8.85, 10.62], "O101": [0.3, 10.85, 11.02], "O102": [12.03, 8.31, 12.48], "O103": [4.87, -1.47, 11.52], "Sn105": [2.07, 2.32, 10.64]}}, {"charge": "−1", "unpaired_electrons": 0, "carriers": "on or beside the defect", "lowest_of_the_charges_tried_at_fermi_levels": "above 2.68 eV", "formation_energy_in_r2scan_ev": 7.07, "correction_included_in_hse06_ev": 0.09, "bonds_of_the_added_Sn": "O at 2.07, O at 2.08, O at 2.11 Å", "other_minima": [{"uncorrected_energy_over_this_in_hse06_ev": 0.1, "unpaired_electrons": 0}], "unpaired_electrons_tried_in_either_method": [0, 2], "starts": {"HSE06": 2, "r²SCAN": 32}, "largest_force_ev_per_angstrom": 0.03, "relaxed_positions_of_atoms_that_moved_over_0.15_angstrom": {"La3": [2.08, 11.36, 9.45], "La5": [5.97, 3.52, 11.81], "La6": [10.33, 12.04, 10.17], "La12": [8.45, 6.88, 11.68], "La17": [11.02, 2.16, 8.02], "La19": [10.22, 10.24, 0.53], "La20": [12.14, 8.35, 10.0], "La23": [6.43, 10.19, 0.52], "La24": [6.31, 5.45, 8.7], "La27": [10.3, 3.19, 11.55], "La33": [2.11, 3.91, 1.65], "La34": [11.42, 6.66, 1.69], "La35": [10.56, 5.71, 8.24], "La36": [7.81, 1.2, 1.37], "La38": [4.91, 8.59, 10.0], "O45": [8.24, 11.53, 11.59], "O47": [3.63, 9.88, 8.39], "O48": [9.94, 10.65, 5.1], "O51": [5.0, 6.16, 10.45], "O55": [7.91, 3.35, 0.68], "O56": [0.95, 8.86, 5.49], "O59": [9.74, 4.16, 6.81], "O60": [3.58, 4.41, 8.56], "O62": [0.02, -0.09, 8.64], "O65": [0.07, 1.73, 3.17], "O70": [11.28, 3.94, 9.51], "O71": [9.83, 5.97, 3.63], "O73": [12.37, 3.24, 0.27], "O75": [5.27, -0.72, 2.46], "O76": [9.68, 10.91, 8.23], "O77": [3.2, 2.08, 2.8], "O81": [1.07, 6.23, 8.69], "O85": [7.1, 8.6, 10.74], "O86": [2.0, 6.01, 12.7], "O87": [4.18, 0.38, 8.88], "O88": [8.23, 12.4, 3.15], "O89": [9.72, 5.67, 0.48], "O93": [6.58, 10.98, 5.11], "O95": [6.1, 7.66, 7.95], "O96": [8.51, 6.2, 9.42], "O97": [11.69, 8.27, 3.35], "O98": [3.46, 3.38, 11.68], "O100": [9.93, 8.75, 10.62], "O101": [0.28, 10.83, 11.03], "O102": [12.04, 8.3, 12.48], "O103": [4.86, -1.44, 11.49], "Sn105": [1.96, 2.29, 10.66]}}]}